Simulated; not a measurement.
{"series": "dissociative adsorption, as the crystal changes (reaction: H₂O(g) → OH* + H*; face: (10-10); cover of the other sites: none; site: two top atoms that face each other across a trough)", "what_changes": "the crystal", "about": "These values are gathered from the members' own records, and the series may have further members that aren't given here. A pair of members is compared in the methods that have both. The methods disagree on it if two put it in opposite orders, each by more than any stated margin, and it's otherwise too close to tell if one is within that margin. Signs are counted likewise. A percentage is null where the mean size is within the margin. Agreement between methods doesn't show that they're right.", "quantities": [{"quantity": "the largest rise on the whole way from the reactants to the products, any desorption included, in eV", "methods_and_checks": ["Plane-wave PAW DFT on slabs in the DFT code, with no zero-point terms. A learned potential proposed the structures, r²SCAN+rVV10 converged them, and any other method is a single point on those. This sort of step missed our check against measurements. Against 3 measured activation energies of hydrides' and HCl's sticking on Si(001) and Ge(001), with zero-point terms added and the lowest of our mechanisms for each, r²SCAN+rVV10 was off by 0.33 eV on average (98% of their mean size), and too low in each. On the same structures the error was 0.26 eV (77%) in HSE06-D3(BJ), 0.21 eV (62%) in rev-vdW-DF2, 0.19 eV (57%) in RPBE. An apparent activation energy of sticking is only a rough measure of the saddle's energy from the gas. RPBE has no dispersion term, so can put a state that dispersion binds, as it does a large adsorbed molecule, far too high. The methods' agreement is therefore also counted without it."], "members": [{"member": "AlN, at two top atoms that face each other across a trough (bare Al and bare N)", "note": "No saddle was found.", "r²SCAN+rVV10": 0.0}, {"member": "GaN, at two top atoms that face each other across a trough (bare Ga and bare N)", "note": "No saddle was found.", "r²SCAN+rVV10": 0.0}, {"member": "InN, at two top atoms that face each other across a trough (bare In and bare N)", "note": "A path with no barrier was found. The rise from the adsorbed complex is unknown."}]}, {"quantity": "the reaction energy, in eV", "methods_and_checks": ["Plane-wave PAW DFT on slabs in the DFT code, with no zero-point terms. A learned potential proposed the structures, r²SCAN+rVV10 converged them, and any other method is a single point on those. This sort of step missed our check against measurements. Against 3 measured activation energies of hydrides' and HCl's sticking on Si(001) and Ge(001), with zero-point terms added and the lowest of our mechanisms for each, r²SCAN+rVV10 was off by 0.33 eV on average (98% of their mean size), and too low in each. On the same structures the error was 0.26 eV (77%) in HSE06-D3(BJ), 0.21 eV (62%) in rev-vdW-DF2, 0.19 eV (57%) in RPBE. An apparent activation energy of sticking is only a rough measure of the saddle's energy from the gas. RPBE has no dispersion term, so can put a state that dispersion binds, as it does a large adsorbed molecule, far too high. The methods' agreement is therefore also counted without it."], "members": [{"member": "AlN, at two top atoms that face each other across a trough (bare Al and bare N)", "r²SCAN+rVV10": -2.86, "HSE06-D3(BJ)": -2.79, "rev-vdW-DF2": -2.66, "RPBE": -2.28, "ωB97M-V": -2.82}, {"member": "GaN, at two top atoms that face each other across a trough (bare Ga and bare N)", "r²SCAN+rVV10": -2.14, "HSE06-D3(BJ)": -2.09, "rev-vdW-DF2": -1.93, "RPBE": -1.55, "ωB97M-V": -2.16}, {"member": "InN, at two top atoms that face each other across a trough (bare In and bare N)", "r²SCAN+rVV10": -2.09, "HSE06-D3(BJ)": -2.04, "rev-vdW-DF2": -1.86, "RPBE": -1.53}], "agreement": {"margin": 0.03, "all methods but RPBE": {"on_each_member's_sign": {"agree": 3, "disagree": 0}, "on_each_pair's_order": {"agree": 3, "disagree": 0}}, "all methods": {"on_each_member's_sign": {"agree": 3, "disagree": 0}, "on_each_pair's_order": {"agree": 2, "disagree": 0, "too_close_to_tell": 1}}, "HSE06-D3(BJ) against r²SCAN+rVV10": {"on_each_member's_sign": {"agree": 3, "disagree": 0}, "on_each_pair's_order": {"agree": 3, "disagree": 0}, "mean_difference": 0.0567, "mean_absolute_difference_as_percent_of_the_mean_size": 2.4, "mean_absolute_difference_in_changes_between_members_as_percent_of_their_mean_size": 2.6}, "rev-vdW-DF2 against r²SCAN+rVV10": {"on_each_member's_sign": {"agree": 3, "disagree": 0}, "on_each_pair's_order": {"agree": 3, "disagree": 0}, "mean_difference": 0.213, "mean_absolute_difference_as_percent_of_the_mean_size": 9.0, "mean_absolute_difference_in_changes_between_members_as_percent_of_their_mean_size": 3.9}, "ωB97M-V against r²SCAN+rVV10": {"on_each_member's_sign": {"agree": 2, "disagree": 0}, "on_each_pair's_order": {"agree": 1, "disagree": 0}, "mean_difference": 0.01, "mean_absolute_difference_as_percent_of_the_mean_size": 1.2, "mean_absolute_difference_in_changes_between_members_as_percent_of_their_mean_size": 8.3}, "RPBE against r²SCAN+rVV10": {"on_each_member's_sign": {"agree": 3, "disagree": 0}, "on_each_pair's_order": {"agree": 2, "disagree": 0, "too_close_to_tell": 1}, "mean_difference": 0.577, "mean_absolute_difference_as_percent_of_the_mean_size": 24.4, "mean_absolute_difference_in_changes_between_members_as_percent_of_their_mean_size": 3.9}}}]}